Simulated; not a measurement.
{"formula": "Sc6ZnSb2", "space_group": "P-62m", "property": "magnetic ground state among collinear orders", "method": {"name": "r²SCAN", "program": "dft", "known_error": "On metals with no moment on V to Ni or in an f shell in our tests, it told rightly whether a magnet has a net moment or is an antiferromagnet in 4 of 7, gave moments to 7 of 18 that have no magnetic order, and made weak magnets' moments several times too large. Its competing phases and elements may have used any of our builds. Put on one zero, their energies agreed within 0.13 meV per atom in nine of ten, but about one magnetic run in fifty ended in another state."}, "notes": ["The moments are spins alone, and a site's is that within a sphere whose radius is about 0.4 of its atom's shortest bond.", "A label such as Sc1 counts that element's sites, in the structure's order.", "The values with spin–orbit coupling rest on a further run, with no atom moved and the spins started along c. All the others leave it out.", "The polarisation is averaged over about 0.1 eV.", "r²SCAN can give a metal moments that are too large, or that the real one lacks, and can choose the wrong order."], "caution": "Some of these results are doubtful; see the notes after them.", "structure": {"cell": {"a": 7.624, "c": 4.086}, "sites": [["Sc", "3f", 0.4059, 0, 0], ["Sc", "3g", 0.7598, 0, 0.5], ["Zn", "1a", 0, 0, 0], ["Sb", "2d", "1/3", "2/3", 0.5]], "relaxed_in": "r²SCAN", "starting_structure": "a calculated one from the Alexandria database"}, "values": {"magnetic_order": "ferromagnetic", "kind_of_order_is_decided_in_this_method": true, "net_moment_μB_per_formula_unit": 6.11, "magnetisation_T": 0.35, "site_moments_μB": {"Sc1": 0.64, "Sc2": 0.49, "Sb": -0.04}, "spin_polarisation_at_fermi_level_percent": 47, "with_spin_orbit": {"sizes_of_spin_moments_μB": {"Sc": {"from": 0.49, "to": 0.64}}, "net_spin_moment_μB_per_formula_unit": 6.09}, "without_it_on_the_same_k_points": {"sizes_of_spin_moments_μB": {"Sc": {"from": 0.49, "to": 0.64}}, "net_spin_moment_μB_per_formula_unit": 6.09}, "list_of_orders": [{"order": "parallel spins", "energy_meV_per_magnetic_atom": 0}, {"order": "spins opposed in 2/9 of the Sc1–Sc2 pairs at 3.38 Å, 2/3 of the Sc1–Sc1 pairs at 4.01 Å and none of the Sc2–Sc2 pairs at 4.09 Å (0.3 μB on Sc)", "energy_meV_per_magnetic_atom": 28}, {"order": "spins opposed in 1/6 of the Sc1–Sc2 pairs at 3.38 Å, 1/3 of the Sc1–Sc1 pairs at 4.01 Å and none of the Sc2–Sc2 pairs at 4.09 Å (0.2 to 0.5 μB on only 5/6 of the Sc)", "energy_meV_per_magnetic_atom": 31}]}, "ground_state": {"method": "r²SCAN", "program": "dft", "energy_above_hull_meV_per_atom": 22}, "notes_on_the_results": {"notes": ["By their coarse meshes of k-points, the list's energies can be several meV off.", "This is the lowest state found from 11 collinear starts. The list's distances and energies, per Sc, are from rougher runs with fewer k-points, on the structure relaxed from parallel spins. With the two compared states relaxed and with the full k-points, the best other state lies 21 meV per Sc higher. The list leaves out further states, from +34 up."]}}